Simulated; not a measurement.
{"formula": "C15H15CuN2O6P", "space_group": "P-1", "property": "relaxed structure and formation energy", "method": {"name": "r²SCAN+rVV10", "program": "dft", "known_error": "On molecular and organic crystals with hydrogen in our tests, none with a Hubbard U, it put 14 formation energies 0.1 eV per atom below their measured enthalpies, and made volumes 5% too small, on average. Its competing phases and elements may have used any of our builds. Put on one zero, their energies agreed within 0.13 meV per atom in nine of ten, but about one magnetic run in fifty ended in another state."}, "notes": ["The hull is built from a list of measured and predicted phases of these elements, in the same method. Most of those were relaxed by a learned potential and then loosely by DFT, which in a few left the potential's cell as it was.", "In our tests the cohesive energies of 22 transition metals missed by 0.4 eV per atom on average, and a compound carries its elements' errors in proportion.", "The formation energy leaves out zero-point energy, which matters with so much hydrogen.", "The cohesive energy is relative to free atoms, and not to free molecules.", "An organic compound can lie far above the hull and still keep, since its bonds change only over high barriers.", "The groups are judged by their atoms' distances, and leave out bonds to metals.", "A label such as N1 counts that element's sites, in the structure's order.", "The formation energy is relative to N₂ molecules, H₂ molecules, fcc Cu, graphite, black P (measured enthalpies usually start from red P or else from white P, which lies higher) and O₂ molecules.", "Our list of phases has no other structure of this formula, so none was compared.", "r²SCAN binds monovalent Cu in oxides too weakly against divalent Cu and the metal, by about 0.1 eV for each Cu atom in our test against measurement. So it makes Cu₂O unstable against CuO and Cu, though the real one is stable.", "Without a U, the gap in r²SCAN+rVV10 of a compound with moments on an open d shell can be several times too narrow.", "r²SCAN+rVV10 can choose the wrong magnetic order, or give one to a crystal that really has none."], "caution": "Some of these results are doubtful; see the notes after them.", "values": {"formation_energy_eV_per_atom": -0.43, "energy_above_hull_meV_per_atom": 185, "cohesive_energy_eV_per_atom": 5.06, "band_gap_eV": 1.96, "gap_is_direct": false, "least_direct_gap_eV": 1.99, "density_g_per_cm3": 1.8, "volume_Å3_per_atom": 9.54, "magnetic_order": "ferromagnetic", "kind_of_order_is_decided_in_this_method": false, "net_moment_μB_per_formula_unit": 1.0, "covalent_groups_of_non_metals_per_formula_unit": {"C12H8N2": 1, "H2O": 1, "C3H5O5P": 1}, "dimensions_of_bonding": 0, "is_polar": false, "nearest_neighbours_Å": {"H–O": 0.98, "H–C": 1.08, "C–O": 1.23, "N–C": 1.33, "C–C": 1.36, "P–O": 1.51, "Cu–O": 1.94}, "neighbours": {"N1 and N2": "2 C at 1.33 to 1.35 Å (119° apart) and 1 Cu at 1.99 to 2.01 Å", "H1, H2, H3, H7, H8, H9, H10, H11, H12, H13, H14 and H15": "1 C at 1.08 to 1.10 Å", "H4": "1 O at 0.98 Å, facing 1 O at 1.77 Å (O–H···O 166°)", "H5 and H6": "1 O at 0.98 to 1.02 Å, facing 1 O at 1.54 to 1.74 Å (O–H···O 166 to 176°)", "Cu": "3 O (1 at 1.94, 1 at 1.95 and 1 at 2.26 Å) and 2 N at 1.99 and 2.01 Å [CuO₃N₂ square pyramid; 1 more O at 2.83 Å]", "C1 and C3": "1 H at 1.08 Å, 1 N at 1.33 Å and 1 C at 1.40 Å (N–C–C 122°)", "C2, C5, C9, C12, C13 and C14": "1 H at 1.08 to 1.09 Å and 2 C at 1.36 to 1.43 Å (C–C–C 119 to 121°)", "C4 and C6": "1 N at 1.35 Å and 2 C at 1.41 to 1.42 Å", "C7 and C10": "3 C at 1.41 to 1.43 Å", "C8": "2 H at 1.09 Å (107° apart), 1 C at 1.52 Å and 1 P at 1.80 Å (C–C–P 112°)", "C11": "2 O at 1.23 and 1.30 Å (124° apart) and 1 C at 1.52 Å", "C15": "2 H at 1.09 and 1.10 Å (105° apart) and 2 C at 1.52 Å (C–C–C 114°)", "P": "3 O (1 at 1.51, 1 at 1.52 and 1 at 1.58 Å) and 1 C at 1.80 Å", "O1": "1 P at 1.52 Å", "O2": "1 P at 1.51 Å and 1 Cu at 1.94 Å (P–O–Cu 130°)", "O3": "1 H at 1.02 Å and 1 P at 1.58 Å", "O4": "2 H at 0.98 Å (104° apart) and 1 Cu at 2.26 Å", "O5": "1 C at 1.30 Å and 1 Cu at 1.95 Å (C–O–Cu 112°)", "O6": "1 C at 1.23 Å"}, "lowest_mixture_of_other_formulas": [{"formula": "(NH4)2HPO4", "space_group": "P2_1/c", "share_of_atoms": 0.4, "formation_energy_eV_per_atom": -1.097, "structure_is_from": "the Materials Project"}, {"formula": "C", "share_of_atoms": 0.362}, {"formula": "H2O", "space_group": "R-3", "share_of_atoms": 0.15, "formation_energy_eV_per_atom": -1.067, "structure_is_from": "the Materials Project"}, {"formula": "CH4", "space_group": "I-43m", "share_of_atoms": 0.062, "formation_energy_eV_per_atom": -0.258, "structure_is_from": "the Materials Project"}, {"formula": "Cu", "share_of_atoms": 0.025}], "energy_above_that_mixture_meV_per_atom": 185}, "structure": {"cell": {"a": 7.68, "b": 10.224, "c": 11.447, "alpha": 111.61, "beta": 95.01, "gamma": 109.78}, "sites": [["N", "2i", 0.0732, 0.0685, 0.3264], ["N", "2i", 0.1537, 0.3646, 0.413], ["H", "2i", 0.0739, 0.1519, 0.8135], ["H", "2i", 0.0583, 0.7297, 0.3046], ["H", "2i", 0.1121, 0.5402, 0.3876], ["H", "2i", 0.1913, 0.1168, 0.0464], ["H", "2i", 0.1317, 0.4521, 0.9464], ["H", "2i", 0.1833, 0.277, 0.0952], ["H", "2i", 0.2415, 0.8914, 0.0796], ["H", "2i", 0.2953, 0.9005, 0.5218], ["H", "2i", 0.2681, 0.7564, 0.1323], ["H", "2i", 0.3306, 0.7423, 0.605], ["H", "2i", 0.4443, 0.5528, 0.2228], ["H", "2i", 0.4741, 0.8467, 0.9376], ["H", "2i", 0.4821, 0.1685, 0.6938], ["H", "2i", 0.4989, 0.6645, 0.7441], ["H", "2i", 0.4888, 0.2724, 0.9961], ["Cu", "2i", 0.0132, 0.8116, 0.7525], ["C", "2i", 0.0273, 0.9186, 0.28], ["C", "2i", 0.1047, 0.8534, 0.3476], ["C", "2i", 0.1875, 0.5123, 0.4532], ["C", "2i", 0.1998, 0.1611, 0.4424], ["C", "2i", 0.2342, 0.9467, 0.4657], ["C", "2i", 0.2414, 0.3207, 0.49], ["C", "2i", 0.2864, 0.1064, 0.5166], ["C", "2i", 0.2758, 0.7903, 0.052], ["C", "2i", 0.3099, 0.6232, 0.5727], ["C", "2i", 0.368, 0.4244, 0.6114], ["C", "2i", 0.3697, 0.0364, 0.8654], ["C", "2i", 0.4008, 0.58, 0.652], ["C", "2i", 0.4173, 0.2138, 0.6386], ["C", "2i", 0.4558, 0.3665, 0.6845], ["C", "2i", 0.4725, 0.8263, 0.0249], ["P", "2i", 0.0934, 0.6375, 0.9126], ["O", "2i", 0.0987, 0.3946, 0.0523], ["O", "2i", 0.1038, 0.6757, 0.7969], ["O", "2i", 0.1474, 0.494, 0.8781], ["O", "2i", 0.2026, 0.2037, 0.1259], ["O", "2i", 0.206, 0.9953, 0.8939], ["O", "2i", 0.3973, 0.9719, 0.7585]], "relaxed_in": "r²SCAN+rVV10", "before_relaxation": {"source": "a measured one from the Crystallography Open Database", "space_group": "P-1", "cell": {"a": 7.948, "b": 10.384, "c": 11.625, "alpha": 111.71, "beta": 96.51, "gamma": 109.97}, "sites": [["N", "2i", 0.0738, 0.0734, 0.3241], ["N", "2i", 0.1514, 0.3663, 0.4102], ["H", "2i", 0.0539, 0.1414, 0.8021], ["H", "2i", 0.0763, 0.7598, 0.3136], ["H", "2i", 0.1292, 0.5428, 0.3962], ["H", "2i", 0.14, 0.117, 0.071], ["H", "2i", 0.141, 0.476, 0.945], ["H", "2i", 0.179, 0.271, 0.106], ["H", "2i", 0.2687, 0.8842, 0.0821], ["H", "2i", 0.2819, 0.9179, 0.5134], ["H", "2i", 0.2898, 0.7635, 0.126], ["H", "2i", 0.3269, 0.7251, 0.5943], ["H", "2i", 0.4675, 0.5568, 0.2356], ["H", "2i", 0.4694, 0.8373, 0.9487], ["H", "2i", 0.4716, 0.1939, 0.6902], ["H", "2i", 0.4749, 0.6585, 0.7284], ["H", "2i", 0.4972, 0.266, 0.9898], ["Cu", "2i", 0.0175, 0.8122, 0.758], ["C", "2i", 0.0306, 0.9243, 0.2784], ["C", "2i", 0.1087, 0.8641, 0.3481], ["C", "2i", 0.1868, 0.5135, 0.45], ["C", "2i", 0.1979, 0.1666, 0.4414], ["C", "2i", 0.2317, 0.9579, 0.4662], ["C", "2i", 0.2378, 0.3258, 0.488], ["C", "2i", 0.2827, 0.1153, 0.5165], ["C", "2i", 0.2887, 0.7916, 0.0552], ["C", "2i", 0.3065, 0.6237, 0.5689], ["C", "2i", 0.3625, 0.4306, 0.61], ["C", "2i", 0.3625, 0.0391, 0.8666], ["C", "2i", 0.3942, 0.5843, 0.6486], ["C", "2i", 0.4122, 0.2261, 0.6399], ["C", "2i", 0.449, 0.3749, 0.684], ["C", "2i", 0.4767, 0.8229, 0.0267], ["P", "2i", 0.0995, 0.6427, 0.919], ["O", "2i", 0.0802, 0.3812, 0.0412], ["O", "2i", 0.1025, 0.6794, 0.8049], ["O", "2i", 0.1397, 0.4972, 0.8813], ["O", "2i", 0.1979, 0.2064, 0.1273], ["O", "2i", 0.2101, 0.998, 0.8969], ["O", "2i", 0.3798, 0.9727, 0.7589]]}}, "measured": ["Measured at 298 K: a = 7.948 Å, b = 10.384 Å, c = 11.625 Å, α = 111.71°, β = 96.51° and γ = 109.97° (Zhang et al., Acta Crystallographica E, 2003; COD 2202939). The relaxed volume is 5.3% smaller. In the measured cell, the relaxed fractional coordinates put every atom but H within 0.17 Å of its measured place, and every H within 0.53 Å. A measured place of H is often rough, above all where it was found with X-rays, which hardly see H and put it too near the atom that it is bonded to."], "notes_on_the_results": {"notes": ["DFT reaches this structure both by itself and after a learned potential has taken the relaxation's first steps. No distortion of lower symmetry was looked for, except any that an order of spins or orbitals brings, so the crystal may be unstable against one.", "The lowest orders that were compared lie within 1 meV per magnetic atom of each other, so in this method the crystal would order only below about 10 K, if at all, unless other pairs of spins couple more strongly.", "Its volume ends 5% smaller than in the measured structure from which it began. The calculation leaves out thermal and zero-point expansion.", "Through its 2 N and 3 O, Cu shares a corner with 1 P. Through its 3 O, P shares a corner with 1 Cu. That count leaves out C.", "The strongest bonds, judged by their lengths, form separate Cu₂C₃₀P₂O₁₂N₄H₃₀ groups, and the shortest contact between those is H–O at 1.54 Å. Between atoms other than H it is O–O at 2.55 Å.", "The magnetic order is undecided, since the lowest states are too close to rank with confidence.", "The band gap runs from the top of the valence bands at the zone-boundary point k = (0.5, −0.5, 0) in the majority spin to the bottom of the conduction bands at the zone-boundary point k = (0.5, −0.5, 0.5) in the other. The least direct gap within one spin lies at the zone-boundary point k = (0.5, −0.5, 0.5). Here k is in the reciprocal axes of the conventional cell."]}, "run_times": {"relaxation_and_ground_state": ["The learned potential PET-MAD, first guess at the structure, which DFT may not use (80 atoms): 72 s on 4 vCPUs (AMD EPYC).", "r²SCAN+rVV10 single point, 23 runs: from 6 s (80 atoms, 12 k-points, light settings) to 45 s (160 atoms, 6 k-points, spin-polarised, light settings) on 16 vCPUs, summing to 9.6 min.", "r²SCAN+rVV10 relaxation, 5 runs (80 atoms, spin-polarised): from 46 s (18 k-points, 2 steps) to 2.5 min (60 k-points, 2 steps) on 16 vCPUs (Intel Xeon), summing to 8.6 min.", "r²SCAN+rVV10 single point with band energies, 2 runs (80 atoms, 60 k-points, spin-polarised): 76 s (bands at 66 k-points) and 1.8 min (bands at 53 k-points) on 16 vCPUs.", "Together these used 5.8 vCPU-hours."]}}